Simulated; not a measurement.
{"series": "Guests put into the same voids of amorphous Ta₇₅Si₂₅, in which only the guest changes", "guest": "Ag", "host": "amorphous Ta₇₅Si₂₅", "what": "One extra Ag atom, put in turn into each cell's roomiest void and the roomiest that lies 4.5 Å or more from that, and the lowest way that was found out of the place in which it comes to rest. That can be the site of a host atom, which it has pushed away. These are single hops, often uphill or with neighbours moving too, and not a path across the film.", "method": "Plane-wave PAW DFT in our DFT code, in neutral cells at the host's own lattice, with a Gaussian smearing of 0.1 eV and no vibrational terms. r²SCAN relaxed the atoms to about 0.025 eV/Å, and ran climbing-image elastic bands to 0.06, at the one k-point (¼, ¼, ¼) and without the program's default test that a top has only one unstable direction. Its energies are single points with a search for lower electronic states, on a shifted 2×2×2 mesh, with a smooth cutoff centred on 510 eV, and are extrapolated to no smearing. PBEsol and RPBE have the same structures, scaled to the host's volume in that functional, with no relaxation or search of their own, so a very low barrier can come out negative. They start from r²SCAN's state, or for a foreign guest from V to Ni afresh, with a moment on it.", "search": "The learned potential PET-MAD-S 1.6 let the guest fall, up to six times, to any lower state that it found within 2 Å or behind a barrier under 0.3 eV. It then pulled it in up to 16 directions until it rested in a well 2 Å or more away, and relaxed up to six of those paths. r²SCAN ran up to four of the lowest. From r²SCAN's start, another learned potential then made bands to up to 32 points around the guest, and r²SCAN ran up to three of the lowest. Where r²SCAN met a lower start, both searches proposed again from there, for up to six rounds in all. r²SCAN's lowest band from the last start that moves the guest 1.8 Å or more is given, with any that ends in a well preferred.", "definitions": "The solution energy is the cell's with the guest, less the host's and that of an atom of the guest's element. Where the host relaxed to a lower state once the guest was taken out, that state is the reference (host_settled_by_eV). The barrier is the path's top over its start, and the top over the element is the sum of those two. Any settling of the glass along the path counts in its top and end. An element's reference is its crystal, relaxed in each functional: face-centred cubic Ag. A rate is (kT/h) exp(−barrier/kT), with that prefactor assumed, for a guest that is already at the start. It ignores the hop back, and so is no rate of diffusion. Neighbours lie within 0.45 Å of the sum of the two covalent radii. Charges and volumes are Bader's, and are null where the program warned of unstable basins at or beside the guest, and for Be, whose charges proved erratic. Moments are Hirshfeld's, and in a host that is otherwise no magnet a small one on the cell alone may be an artefact. atoms_near lists those within 3.6 Å of the guest, by their x, y and z from it in Å. band is at the one k-point, and gives each image's distance of the guest from its start in Å, and its energy in eV. Of the other bands, an unfinished one was usually stopped as too high, so its top is no saddle, and one to no well ends under 0.05 eV below its top. band's_warnings are the program's own codes. estimated_change_at_a_relaxed_volume_eV comes from the pressures and the bulk modulus, and isn't included in any value.", "lab_check": "This missed its check. It rests on three loose measurements of Cu's activation energy, with a mark of 25% on average. The last probably includes the energy of solution, and our mean top over the element is 58% under it. We found no value that we could use for amorphous Ta–N, Ta–Si–N, Ti–Si–N, W–N or a carbide. In 32 scored cases in metallic glasses the same barrier was on average 53% off, and too low in all. So these single hops' barriers and rates shouldn't be taken for those of long-range diffusion. No solution energy was checked.", "known_errors": "Sites differ, so in nitrides and carbides a case's mean solution energy has a standard error of about 0.24 eV (34% of its typical size), and its mean barrier one of 0.23 eV (18%). In other hosts those are 0.16 eV (26%) and 0.18 eV (16%). A missed path leaves a barrier too high, and a missed site leaves a solution energy too high and usually its barrier too low. A settling of the glass that no run exposed counts as binding, and leaves a solution energy too low. The later rounds of the search lowered the first round's top by over 0.1 eV in 161 of 791 voids. In 5% of hops the motion across the top is chiefly the host's, so the barrier of the guest's own step may differ. In 15 cases, a search twice as hard from another seed moved 90 solution energies by a mean of 0.24 eV (31% of their mean size): 22 down and 14 up by over 0.1 eV, and at worst by 2.0. It moved 88 barriers by a mean of 0.29 eV (22% of their mean size): 22 down and 24 up by over 0.1 eV, and at worst by 2.5. It moved those 15 cases' mean barriers by a mean of 0.16 eV (12% of their mean size). Going from the one k-point to the mesh moved 1309 barriers of voids and vacancies by a mean of 0.05 eV (5% of their mean size), and a 3×3×3 mesh then moved 16 voids' barriers by a mean of 0.02 eV (1% of their mean size). VASP's r²SCAN, on the same structures, differed from 23 barriers by a mean of 0.005 eV (0.5% of their mean size). The test of a top's order left 13 voids' barriers unchanged, 12 of them in metallic glasses. Three more, in trial cells of nitrides, gave no comparison, as the repeat found a lower start. No larger cell was tried.", "the_host": {"cells": "3 periodic cells with no surface, chosen from four or five for a low energy and no strong Bragg peak, though so small a cell can be partly ordered or demixed. Learned potentials quenched them from the melt (NEP89, under 1 GPa, at about 4 and 60 K/ps). The learned PET-MAD-S 1.6 annealed each briefly and kept whichever of 770 or more local disturbances, swaps of unlike atoms among them, lowered it, and r²SCAN relaxed it to about zero stress. Such a glass can still settle further, and a deposited film can be more porous, less pure or crystalline.", "atoms_in_a_cell": {"Si": 25, "Ta": 75}, "in_r²SCAN_without_spin": {"density_g_cm3": 13.92, "one_cell's_rough_bulk_modulus_GPa": 210, "states_at_the_Fermi_level_per_eV_and_atom": 0.59, "mean_Bader_charges_e": {"Si": -1.31, "Ta": 0.44}}}, "over_the_voids": {"solution_energy_eV": {"count": 6, "mean": {"r²SCAN": 2.4, "PBEsol": 2.16, "RPBE": 2.28}, "r²SCAN's_range": [2.16, 2.77], "r²SCAN's_standard_error": 0.1, "methods'_agreement_beyond_0.05_eV": {"on_each_member's_sign": {"agree": 6, "disagree": 0}, "on_each_pair's_order": {"agree": 9, "disagree": 0, "too_close_to_tell": 6}}}, "barrier_eV": {"count": 6, "mean": {"r²SCAN": 1.1, "PBEsol": 1.03, "RPBE": 1.01}, "r²SCAN's_range": [0.33, 2.72], "r²SCAN's_standard_error": 0.35, "methods'_agreement_beyond_0.05_eV": {"on_each_member's_sign": {"agree": 6, "disagree": 0}, "on_each_pair's_order": {"agree": 14, "disagree": 1}}}, "top_over_the_element_eV": {"count": 6, "mean": {"r²SCAN": 3.5, "PBEsol": 3.19, "RPBE": 3.29}, "r²SCAN's_range": [3.03, 4.88], "r²SCAN's_standard_error": 0.29, "methods'_agreement_beyond_0.05_eV": {"on_each_member's_sign": {"agree": 6, "disagree": 0}, "on_each_pair's_order": {"agree": 12, "disagree": 0, "too_close_to_tell": 3}}}}, "voids": [{"cell": 1, "solution_energy_eV": {"r²SCAN": 2.6, "PBEsol": 2.35, "RPBE": 2.41}, "barrier_eV": {"r²SCAN": 0.64, "PBEsol": 0.6, "RPBE": 0.68}, "top_over_the_element_eV": {"r²SCAN": 3.24, "PBEsol": 2.95, "RPBE": 3.09}, "end_over_start_eV": {"r²SCAN": 0.43, "PBEsol": 0.41, "RPBE": 0.5}, "log10_of_the_hop's_rate_per_s": {"100 °C": {"r²SCAN": 4.3, "PBEsol": 4.8, "RPBE": 3.7, "spread": 1.1}, "400 °C": {"r²SCAN": 8.4, "PBEsol": 8.7, "RPBE": 8.0, "spread": 0.7}}, "in_r²SCAN": {"start's_distance_from_the_void_Å": 1.8, "at_the_start": {"neighbours": {"Si": {"count": 2, "shortest_Å": 2.51, "mean_Å": 2.69}, "Ta": {"count": 9, "shortest_Å": 2.54, "mean_Å": 2.92}}, "charge_e": -0.9, "volume_Å³": 17.9, "moment_μB": 0.0, "atoms_near": "Si -0.53 1.16 -2.16; Ta -0.11 2.49 0.51; Ta 2.10 -1.43 0.76; Ta -0.94 -2.07 1.51; Ta 0.08 -2.51 -1.11; Si 2.51 1.27 0.51; Ta -2.73 0.71 -0.50; Ta 1.25 -0.55 -2.73; Ta 1.18 1.00 2.65; Ta -1.73 0.66 2.57; Si -2.33 -2.14 -0.75; Ta 1.89 2.31 -1.80"}, "host_atoms_displaced_over_1_Å_at_the_start": {"Ta": 1}, "rise_in_the_cell's_pressure_on_insertion_GPa": 2.43, "estimated_change_at_a_relaxed_volume_eV": {"solution_energy": -0.15, "barrier": 0.01}, "at_the_top": {"neighbours": {"Si": {"count": 2, "shortest_Å": 2.37, "mean_Å": 2.52}, "Ta": {"count": 8, "shortest_Å": 2.49, "mean_Å": 2.84}}, "charge_e": -1.04, "volume_Å³": 17.6, "moment_μB": 0.0, "atoms_near": "Si -1.43 1.07 -1.56; Ta 1.03 -1.12 1.97; Ta -1.12 1.95 1.27; Ta 0.56 -0.65 -2.47; Ta -1.01 -2.37 -0.45; Si 1.56 1.56 1.49; Ta 2.76 0.55 -0.48; Ta 0.83 2.60 -0.99; Ta 1.66 -2.76 -0.68; Ta -1.87 -1.72 2.18"}, "moving_most_across_the_top": "the guest", "at_the_end": {"neighbours": {"Si": {"count": 2, "shortest_Å": 2.46, "mean_Å": 2.47}, "Ta": {"count": 7, "shortest_Å": 2.53, "mean_Å": 2.71}}, "charge_e": -1.12, "volume_Å³": 17.3, "moment_μB": 0.0}, "jump_Å": 2.02, "neighbours_left_behind": 4, "other_atoms_that_moved_over_1_Å": ["Si 1.1", "Ta 1.1"], "band": [[0.0, 0.0], [0.0, 0.1], [0.2, 0.22], [0.5, 0.22], [0.6, 0.3], [0.8, 0.55], [1.1, 0.63], [1.3, 0.69], [1.8], [2.0, 0.34]], "other_bands'_tops_eV": ["0.69", "0.69", "0.71"], "moved_with_spin": false, "rise_in_the_cell's_pressure_from_start_to_top_GPa": -0.05}}, {"cell": 1, "took_the_site_of_a_host_atom": "Ta", "solution_energy_eV": {"r²SCAN": 2.31, "PBEsol": 2.04, "RPBE": 2.14}, "barrier_eV": {"r²SCAN": 1.22, "PBEsol": 1.18, "RPBE": 1.15}, "top_over_the_element_eV": {"r²SCAN": 3.53, "PBEsol": 3.22, "RPBE": 3.29}, "end_over_start_eV": {"r²SCAN": 0.16, "PBEsol": 0.14, "RPBE": 0.24}, "log10_of_the_hop's_rate_per_s": {"100 °C": {"r²SCAN": -3.6, "PBEsol": -3.0, "RPBE": -2.6, "spread": 1.0}, "400 °C": {"r²SCAN": 4.0, "PBEsol": 4.3, "RPBE": 4.5, "spread": 0.5}}, "in_r²SCAN": {"start's_distance_from_the_void_Å": 1.3, "at_the_start": {"neighbours": {"Si": {"count": 3, "shortest_Å": 2.45, "mean_Å": 2.6}, "Ta": {"count": 7, "shortest_Å": 2.74, "mean_Å": 2.96}}, "charge_e": -0.71, "volume_Å³": 17.8, "moment_μB": 0.0, "atoms_near": "Si 1.52 -0.80 1.74; Si -2.15 -1.12 0.53; Ta 1.82 1.80 0.97; Ta -0.58 -1.65 -2.19; Ta -2.41 1.41 -0.43; Si 2.19 0.94 -1.63; Ta 2.16 -1.72 -1.05; Ta -0.39 1.55 -2.52; Si -1.18 1.94 2.07; Ta -1.15 -0.69 2.86; Ta -0.33 -2.95 1.30; Si -0.61 3.30 -0.57"}, "host_atoms_displaced_over_1_Å_at_the_start": {"Ta": 1}, "rise_in_the_cell's_pressure_on_insertion_GPa": 2.33, "estimated_change_at_a_relaxed_volume_eV": {"solution_energy": -0.14, "barrier": -0.03}, "at_the_top": {"neighbours": {"Si": {"count": 2, "shortest_Å": 2.37, "mean_Å": 2.43}, "Ta": {"count": 6, "shortest_Å": 2.57, "mean_Å": 2.73}}, "charge_e": -0.94, "volume_Å³": 17.6, "moment_μB": 0.0, "atoms_near": "Si -1.41 -0.91 -1.67; Si 0.02 2.18 1.22; Ta 2.28 0.45 1.09; Ta 0.83 1.46 -1.99; Ta -2.41 -0.59 0.81; Ta 0.33 -2.67 -0.13; Ta -0.36 0.18 2.82; Ta 1.96 -1.13 -2.08; Si 2.76 -2.04 0.39"}, "moving_most_across_the_top": "the guest", "at_the_end": {"neighbours": {"Si": {"count": 2, "shortest_Å": 2.52, "mean_Å": 2.67}, "Ta": {"count": 9, "shortest_Å": 2.63, "mean_Å": 2.87}}, "charge_e": -0.86, "volume_Å³": 17.3, "moment_μB": 0.0}, "jump_Å": 4.45, "neighbours_left_behind": 8, "other_atoms_that_moved_over_1_Å": ["Ta 2.1", "Ta 1.3"], "band": [[0.0, 0.0], [0.4, 0.32], [0.8, 0.33], [1.1, 0.52], [1.7, 0.33], [2.0, 0.39], [2.5, 0.74], [3.3, 1.28], [3.9, 0.71], [4.2, 0.45], [4.5, 0.37]], "other_bands'_tops_eV": ["2.55 (unfinished)", "2.95 (unfinished)", "2.97 (unfinished)"], "moved_with_spin": false, "rise_in_the_cell's_pressure_from_start_to_top_GPa": 0.26}}, {"cell": 2, "solution_energy_eV": {"r²SCAN": 2.25, "PBEsol": 2.01, "RPBE": 2.12}, "barrier_eV": {"r²SCAN": 0.96, "PBEsol": 0.92, "RPBE": 0.89}, "top_over_the_element_eV": {"r²SCAN": 3.21, "PBEsol": 2.92, "RPBE": 3.01}, "end_over_start_eV": {"r²SCAN": -0.02, "PBEsol": 0.09, "RPBE": 0.02}, "log10_of_the_hop's_rate_per_s": {"100 °C": {"r²SCAN": -0.1, "PBEsol": 0.5, "RPBE": 0.9, "spread": 1.0}, "400 °C": {"r²SCAN": 5.9, "PBEsol": 6.3, "RPBE": 6.5, "spread": 0.6}}, "host_settled_by_eV": {"r²SCAN": 0.09}, "in_r²SCAN": {"start's_distance_from_the_void_Å": 0.6, "at_the_start": {"neighbours": {"Si": {"count": 4, "shortest_Å": 2.35, "mean_Å": 2.58}, "Ta": {"count": 7, "shortest_Å": 2.62, "mean_Å": 2.95}}, "charge_e": -0.82, "volume_Å³": 17.1, "moment_μB": 0.0, "atoms_near": "Si 1.83 -0.07 -1.47; Si -2.40 0.44 0.45; Si 0.68 2.06 1.24; Ta -1.32 -2.26 -0.08; Ta -1.17 1.94 -1.54; Ta 2.25 -0.11 1.59; Ta -1.09 -0.24 2.70; Si 0.60 -2.24 1.88; Ta -0.04 -1.49 -2.75; Ta 1.65 -2.62 -0.58; Ta 1.75 2.64 -1.11"}, "host_atoms_displaced_over_1_Å_at_the_start": {}, "rise_in_the_cell's_pressure_on_insertion_GPa": 2.18, "estimated_change_at_a_relaxed_volume_eV": {"solution_energy": -0.12, "barrier": -0.01}, "at_the_top": {"neighbours": {"Si": {"count": 3, "shortest_Å": 2.4, "mean_Å": 2.5}, "Ta": {"count": 7, "shortest_Å": 2.56, "mean_Å": 2.88}}, "charge_e": -0.95, "volume_Å³": 17.6, "moment_μB": 0.0, "atoms_near": "Si 0.62 2.32 -0.06; Si 1.11 -1.04 -1.98; Ta 2.07 -1.26 0.82; Si -2.54 -0.46 -0.32; Ta -1.34 -1.23 1.98; Ta -1.21 0.62 -2.33; Ta -1.86 1.83 0.86; Ta 0.55 0.87 2.94; Ta 1.56 1.60 -2.20; Ta -1.26 -2.85 -0.91; Si 0.42 -3.25 1.14"}, "moving_most_across_the_top": "Si, 2.4 Å from the guest", "at_the_end": {"neighbours": {"Si": {"count": 2, "shortest_Å": 2.59, "mean_Å": 2.72}, "Ta": {"count": 9, "shortest_Å": 2.63, "mean_Å": 2.93}}, "charge_e": -0.82, "volume_Å³": 18.3, "moment_μB": 0.0}, "jump_Å": 2.13, "neighbours_left_behind": 5, "other_atoms_that_moved_over_1_Å": ["Si 2.5"], "band": [[0.0, 0.0], [0.3, 0.24], [0.7, 0.56], [1.0, 0.82], [1.2, 0.92], [1.5, 0.73], [1.9, 0.2], [2.1, -0.06]], "other_bands'_tops_eV": ["0.92", "1.63 (unfinished)", "1.65 (unfinished)", "2.03 (unfinished)"], "moved_with_spin": false, "rise_in_the_cell's_pressure_from_start_to_top_GPa": 0.12}}, {"cell": 2, "took_the_site_of_a_host_atom": "Si", "doubts": ["Some of these results are doubtful; see the notes after them."], "solution_energy_eV": {"r²SCAN": 2.16, "PBEsol": 2.03, "RPBE": 2.09}, "barrier_eV": {"r²SCAN": 2.72, "PBEsol": 2.5, "RPBE": 2.44}, "top_over_the_element_eV": {"r²SCAN": 4.88, "PBEsol": 4.53, "RPBE": 4.53}, "end_over_start_eV": {"r²SCAN": 2.69, "PBEsol": 2.49, "RPBE": 2.41}, "log10_of_the_hop's_rate_per_s": {"100 °C": {"r²SCAN": -23.9, "PBEsol": -20.9, "RPBE": -20.1, "spread": 3.8}, "400 °C": {"r²SCAN": -7.2, "PBEsol": -5.6, "RPBE": -5.1, "spread": 2.1}}, "in_r²SCAN": {"start's_distance_from_the_void_Å": 1.7, "at_the_start": {"neighbours": {"Ta": {"count": 9, "shortest_Å": 2.61, "mean_Å": 2.82}}, "charge_e": -1.04, "volume_Å³": 18.9, "moment_μB": 0.0, "atoms_near": "Ta 2.02 0.50 -1.57; Ta -0.92 -1.91 1.56; Ta -1.92 1.74 0.88; Ta 1.23 2.20 1.18; Ta -2.28 -1.02 -1.23; Ta 2.37 -1.56 0.55; Ta 0.11 2.63 -1.34; Ta 0.17 -2.80 -0.95; Ta 0.30 0.33 3.00; Si -2.36 1.63 -1.70; Si -3.20 -0.52 1.29; Si 0.87 -1.26 -3.19"}, "host_atoms_displaced_over_1_Å_at_the_start": {"Si": 3}, "rise_in_the_cell's_pressure_on_insertion_GPa": 2.28, "estimated_change_at_a_relaxed_volume_eV": {"solution_energy": -0.14, "barrier": -0.04}, "at_the_top": {"neighbours": {"Si": {"count": 1, "shortest_Å": 2.52, "mean_Å": 2.52}, "Ta": {"count": 9, "shortest_Å": 2.58, "mean_Å": 2.93}}, "charge_e": -0.96, "volume_Å³": 18.5, "moment_μB": 0.0, "atoms_near": "Si 1.49 1.41 1.47; Ta 1.75 -1.42 -1.25; Ta -2.32 -1.12 0.29; Ta -0.28 0.88 -2.49; Ta -1.02 1.13 2.30; Ta -0.14 2.78 -0.01; Ta -0.08 -1.56 2.36; Ta -1.06 -2.14 -2.18; Si 2.73 -0.55 1.63; Ta 3.19 0.93 -0.58; Ta -2.85 2.13 -0.30"}, "moving_most_across_the_top": "the guest", "at_the_end": {"neighbours": {"Si": {"count": 2, "shortest_Å": 2.51, "mean_Å": 2.62}, "Ta": {"count": 9, "shortest_Å": 2.62, "mean_Å": 2.94}}, "charge_e": -0.87, "volume_Å³": 18.5, "moment_μB": 0.0}, "jump_Å": 2.54, "neighbours_left_behind": 3, "other_atoms_that_moved_over_1_Å": ["Ta 1.6", "Ta 1.2", "Si 1.0"], "band": [[0.0, 0.0], [0.4, 0.83], [1.2, 1.74], [1.6, 2.19], [2.0, 2.6], [2.5, 2.46], [2.5, 2.5], [2.5, 2.51]], "band's_warnings": ["neb_end_point"], "other_bands'_tops_eV": ["3.22 (unfinished)", "3.32 (unfinished)", "3.44 (unfinished)", "3.76 (unfinished)", "4.06 (unfinished)"], "moved_with_spin": false, "rise_in_the_cell's_pressure_from_start_to_top_GPa": 0.31}, "notes_on_the_results": {"doubts": ["The end lies under 0.05 eV below the top, on the band or in the single points, so the guest may fall straight back."]}}, {"cell": 3, "doubts": ["Some of these results are doubtful; see the notes after them."], "solution_energy_eV": {"r²SCAN": 2.77, "PBEsol": 2.52, "RPBE": 2.74}, "barrier_eV": {"r²SCAN": 0.33, "PBEsol": 0.32, "RPBE": 0.3}, "top_over_the_element_eV": {"r²SCAN": 3.1, "PBEsol": 2.84, "RPBE": 3.04}, "end_over_start_eV": {"r²SCAN": -0.27, "PBEsol": -0.33, "RPBE": -0.31}, "log10_of_the_hop's_rate_per_s": {"100 °C": {"r²SCAN": 8.4, "PBEsol": 8.6, "RPBE": 8.8, "spread": 0.4}, "400 °C": {"r²SCAN": 10.7, "PBEsol": 10.7, "RPBE": 10.9, "spread": 0.2}}, "in_r²SCAN": {"start's_distance_from_the_void_Å": 0.9, "at_the_start": {"neighbours": {"Si": {"count": 1, "shortest_Å": 2.99, "mean_Å": 2.99}, "Ta": {"count": 8, "shortest_Å": 2.51, "mean_Å": 2.7}}, "charge_e": -1.29, "volume_Å³": 18.7, "moment_μB": 0.0, "atoms_near": "Ta 1.34 -2.10 0.31; Ta 0.99 2.31 0.64; Ta -2.32 -1.17 0.09; Ta -1.24 1.74 -1.57; Ta 0.98 -0.01 2.53; Ta -0.44 -1.06 -2.54; Ta -1.73 1.38 1.75; Ta 2.07 0.38 -2.01; Si 2.92 0.36 0.53; Si -2.77 -0.21 -2.24"}, "host_atoms_displaced_over_1_Å_at_the_start": {"Ta": 1}, "rise_in_the_cell's_pressure_on_insertion_GPa": 2.2, "estimated_change_at_a_relaxed_volume_eV": {"solution_energy": -0.13, "barrier": -0.01}, "at_the_top": {"neighbours": {"Ta": {"count": 8, "shortest_Å": 2.54, "mean_Å": 2.74}}, "charge_e": -1.21, "volume_Å³": 19.2, "moment_μB": 0.0, "atoms_near": "Ta 1.44 -2.08 0.24; Ta -2.23 -1.31 0.06; Ta 1.13 2.30 0.56; Ta -1.01 1.69 -1.76; Ta 1.10 0.01 2.46; Ta -0.27 -1.05 -2.61; Ta -1.70 1.87 1.45; Ta 2.20 0.40 -2.08; Si 3.04 0.34 0.46; Si -2.62 -0.26 -2.27"}, "moving_most_across_the_top": "Ta, 2.9 Å from the guest", "at_the_end": {"neighbours": {"Si": {"count": 1, "shortest_Å": 2.39, "mean_Å": 2.39}, "Ta": {"count": 9, "shortest_Å": 2.51, "mean_Å": 2.91}}, "charge_e": -0.99, "volume_Å³": 18.2, "moment_μB": 0.0}, "jump_Å": 3.03, "neighbours_left_behind": 5, "other_atoms_that_moved_over_1_Å": ["Ta 1.6", "Ta 1.2"], "band": [[0.0, 0.0], [0.2], [0.3, 0.27], [0.9, 0.34], [1.6, -0.32], [2.2, -1.15], [2.3, -1.16], [2.5, -0.64], [2.8, -0.15], [2.9, -0.09], [3.0, -0.13]], "band's_warnings": ["neb_end_point"], "other_bands'_tops_eV": ["0.46", "0.46", "1.06 (unfinished)", "1.06 (unfinished)", "1.30 (unfinished)"], "moved_with_spin": false, "rise_in_the_cell's_pressure_from_start_to_top_GPa": 0.09}, "notes_on_the_results": {"doubts": ["Between its ends the band dips 1.0 eV below both, so the barrier isn't that of leaving the lowest state on the way."]}}, {"cell": 3, "solution_energy_eV": {"r²SCAN": 2.28, "PBEsol": 2.0, "RPBE": 2.18}, "barrier_eV": {"r²SCAN": 0.75, "PBEsol": 0.69, "RPBE": 0.58}, "top_over_the_element_eV": {"r²SCAN": 3.03, "PBEsol": 2.69, "RPBE": 2.76}, "end_over_start_eV": {"r²SCAN": -0.68, "PBEsol": -0.62, "RPBE": -0.65}, "log10_of_the_hop's_rate_per_s": {"100 °C": {"r²SCAN": 2.8, "PBEsol": 3.6, "RPBE": 5.1, "spread": 2.3}, "400 °C": {"r²SCAN": 7.6, "PBEsol": 8.0, "RPBE": 8.8, "spread": 1.2}}, "in_r²SCAN": {"start's_distance_from_the_void_Å": 0.8, "at_the_start": {"neighbours": {"Si": {"count": 2, "shortest_Å": 2.41, "mean_Å": 2.42}, "Ta": {"count": 8, "shortest_Å": 2.62, "mean_Å": 2.79}}, "charge_e": -1.17, "volume_Å³": 17.6, "moment_μB": 0.0, "atoms_near": "Si 2.13 -0.85 0.76; Si 0.15 0.56 -2.36; Ta -0.16 -2.24 1.35; Ta 1.29 1.95 1.21; Ta -1.42 2.13 -0.64; Ta -1.80 -1.10 -1.82; Ta 1.20 -2.11 -1.49; Ta -2.64 -0.66 0.88; Ta -0.92 0.90 2.60; Ta 2.61 0.44 -1.47"}, "host_atoms_displaced_over_1_Å_at_the_start": {"Ta": 1}, "rise_in_the_cell's_pressure_on_insertion_GPa": 2.25, "estimated_change_at_a_relaxed_volume_eV": {"solution_energy": -0.13, "barrier": -0.01}, "at_the_top": {"neighbours": {"Si": {"count": 1, "shortest_Å": 2.87, "mean_Å": 2.87}, "Ta": {"count": 9, "shortest_Å": 2.58, "mean_Å": 2.91}}, "charge_e": -0.84, "volume_Å³": 18.7, "moment_μB": 0.0, "atoms_near": "Ta -1.84 -1.54 -0.96; Ta -1.51 1.94 0.92; Ta 2.63 0.28 -0.47; Ta 1.25 0.74 2.43; Si 1.32 -1.17 -2.26; Ta 0.97 -2.69 -0.37; Ta 0.12 2.57 -1.39; Ta -0.05 -2.11 2.29; Si 2.36 -1.44 1.48; Ta -2.03 0.84 -2.36; Ta -2.55 -0.74 1.99; Si 0.87 3.10 1.05"}, "moving_most_across_the_top": "Si, 2.9 Å from the guest", "at_the_end": {"neighbours": {"Si": {"count": 1, "shortest_Å": 2.52, "mean_Å": 2.52}, "Ta": {"count": 9, "shortest_Å": 2.64, "mean_Å": 2.79}}, "charge_e": -1.11, "volume_Å³": 18.3, "moment_μB": 0.0}, "jump_Å": 2.24, "neighbours_left_behind": 4, "other_atoms_that_moved_over_1_Å": ["Si 2.6", "Ta 1.3"], "band": [[0.0, 0.0], [0.1, 0.1], [0.2, 0.33], [0.3, 0.51], [0.5, 0.5], [0.8, 0.33], [1.0, 0.58], [1.2, 0.77], [1.6, 0.34], [2.0, -0.48], [2.2, -0.73]], "other_bands'_tops_eV": ["0.77", "1.54 (unfinished)", "2.52 (unfinished)"], "moved_with_spin": false, "rise_in_the_cell's_pressure_from_start_to_top_GPa": 0.09}}], "run_times": ["a search for paths on the learned potential PET-MAD-S 1.6 (101 atoms): 2,854 s on 16 vCPUs (AMD EPYC).", "r²SCAN relaxations and elastic bands in our DFT code, for a guest in a void, 12 runs (101 atoms): 36 to 105 s each on one H200.", "searches for saddles and their ends with a learned potential, and not DFT, 6 runs (101 atoms): 66 to 124 s each on one shared H100.", "searches for lower electronic states, and single points in r²SCAN, PBEsol and RPBE, in our DFT code, 9 runs (100 to 101 atoms): 44 to 131 s each on one H200.", "r²SCAN relaxation of an element's crystal in our DFT code (1 atoms): 8 s on 8 vCPUs (AMD EPYC).", "PBEsol relaxation of an element's crystal in our DFT code (1 atoms): 6 s on 8 vCPUs (AMD EPYC).", "RPBE relaxation of an element's crystal in our DFT code (1 atoms): 7 s on 8 vCPUs (AMD EPYC).", "searches for lower electronic states, and single points in r²SCAN, PBEsol and RPBE, in our DFT code (100 atoms): 52 s on one H100."]}